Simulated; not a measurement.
{"formula": "Tm4O4(BO3)Cl", "space_group": "P2_1/c", "property": "point defect", "of": {"defect": "interstitial Cl"}, "method": {"name": "HSE06 supercell at one k-point, with the atoms held where r²SCAN left them after a search in PBEsol, and corrected for its size", "program": "VASP 6.6.1, with our DFT code for the band gap and the permittivities, and pydefect 0.10.1 for the correction"}, "notes": ["Charges from +1 to −1 were calculated, in a supercell of 104 atoms whose images lie 11.5 Å apart. There, at one mean-value k-point, away from Γ, VASP relaxed twelve defect structures with PBEsol, and then, with r²SCAN, the best at each charge that the defect held. A relaxation stops, often at its first step in the second functional, once it is predicted to gain under 4 meV more in the first or 8 meV in the second, and that gain is counted. One that runs out of steps may have up to 50 meV left. The size correction (after Kumagai and Oba) uses a static permittivity of 9.2 to 12.7 by axis.", "Each charge's spin was chosen at a k-point that splits degenerate levels, and in PBEsol unless another came close there, so a higher one may be the true one. Only its likeliest places were calculated, so a lower one may have been missed. Only the nearest neighbours are listed, so longer bonds may be left out.", "The remaining notes are on the crystal's structure and ground state.", "Tm is calculated as trivalent, with its 4f electrons held in the core, so their moment and levels are left out. Its PAW file is pslibrary's, regenerated with an added f projector that was set by agreement with VASP.", "Tm's empty 4f level may really lie below the conduction band, and narrow the gap.", "The gap in r²SCAN is usually too narrow, unless a real 4f level lies inside it."], "caution": "Some of these results are doubtful; see the notes after them.", "values": {"host_band_gap_eV": 6.53, "stable_charges": null, "transition_levels": [{"charges": "+1/0", "above_valence_band_eV": 1.72, "below_conduction_band_eV": 4.82}, {"charges": "0/-1", "above_valence_band_eV": null, "below_conduction_band_eV": null}]}, "structure": {"cell": {"a": 8.403, "b": 7.875, "c": 11.953, "beta": 118.92}, "sites": [["Tm", "4e", 0.0677, 0.1403, 0.4184], ["Tm", "4e", 0.0722, 0.6169, 0.4067], ["Tm", "4e", 0.295, 0.1239, 0.7768], ["Tm", "4e", 0.3178, 0.6147, 0.7778], ["B", "4e", 0.3701, 0.1317, 0.0859], ["O", "4e", 0.04, 0.1226, 0.5971], ["O", "4e", 0.0765, 0.6205, 0.5928], ["O", "4e", 0.1809, 0.1176, 0.2825], ["O", "4e", 0.1874, 0.6374, 0.2716], ["O", "4e", 0.2705, 0.1091, 0.9559], ["O", "4e", 0.3869, 0.2072, 0.6334], ["O", "4e", 0.4415, 0.5022, 0.6674], ["Cl", "4e", 0.3802, 0.6552, 0.0293]], "relaxed_in": "r²SCAN", "starting_structure": "a calculated one from the Materials Project"}, "ground_state": {"method": "r²SCAN", "program": "our DFT code", "energy_above_hull_meV_per_atom": 2, "magnetic_order_without_4f_moments": "none"}, "notes_on_the_results": {"notes": ["VASP then ran HSE06 on four of the defect's structures and on the perfect cell, with the atoms held. Those are the states that were stable in r²SCAN or might become so, and the hybrid hasn't tested any other charge. The valence-band top is the perfect cell's highest level, moved by r²SCAN's step from its k-point to the true top, and the gap of 6.5 eV is HSE06's by our DFT code. The 4f electrons of Tm are held in the core, so any band edge, level or trapping that they would bring is left out.", "The study in r²SCAN has these doubts. At a charge of −1 the search missed a lower structure, that of the next charge, so its energy and levels aren't settled. That charge may be the lowest in mid-gap, so the energy there isn't settled. The hybrid ran only on its structures, so a level beside a charge of −1 isn't settled here either.", "As the Fermi level rises through the gap, the defect's charge seems to go from +1 to 0, then −1. (+1/0) lies 1.72 eV above the valence-band top and 4.82 eV below the conduction-band bottom. (0/−1) isn't settled, and came out 2.91 eV above the valence-band top and 3.62 eV below the conduction-band bottom.", "Counting from the valence-band top, the study from r²SCAN's energies, in the same gap, has (+1/0) at 1.68 eV; (0/−1) at 3.04 eV. Not all of that study's levels are settled.", "At a charge of −1, it has 7 O at 2.48 to 2.86 Å, 6 Tm at 2.54 to 2.86 Å and 1 Cl at 3.03 Å, and one O atom has moved 0.9 Å away from it. At a charge of 0, with one unpaired electron and 87% of the atoms' spin on two Cl and one O, it has 3 O at 2.43 to 2.90 Å, 1 Cl at 2.43 Å and 3 Tm at 2.73 to 2.79 Å, and one Cl atom has moved 1.0 Å away from it. At a charge of +1, it has 1 Cl at 2.08 Å and 1 O at 2.22 Å, and one Cl atom has moved 0.9 Å away from it.", "At a charge of +1, HSE06 leaves a force of 0.7 eV/Å, net of any in the perfect cell, on an atom, so that state might gain up to some tenths of an eV by relaxing.", "HSE06 often makes so wide a gap too narrow, by a few tenths of an eV or, in the widest, by over 2 eV, so levels may lie further from one edge or both than is given, and one just inside the true gap may be missed."], "on_the_method": {"known_error": "This sort of defect wasn't checked systematically, but donors' levels deeper than 0.1 eV were 0.3 eV from measured ones on average, and anion vacancies' 0.5 eV."}}, "run_times": {"this_property": ["Our DFT code, r²SCAN single point (52 atoms, 18 k-points): 16 s on 16 vCPUs (AMD EPYC).", "Our DFT code, HSE06 single point with band energies (52 atoms, 12 k-points, bands at 1 k-point): 3.5 min on 32 vCPUs (AMD EPYC).", "Our DFT code, r²SCAN single point with band energies (52 atoms, 30 k-points, bands at 4 k-points): 17 s on 16 vCPUs (AMD EPYC).", "Our DFT code, r²SCAN DFPT Γ-point phonons, permittivity and Born charges with their ground state (52 atoms, 18 k-points, 32-point k-mesh for the field's response in a reduced basis): 62 min on 16 vCPUs (AMD EPYC).", "pydefect, finite-size charge corrections, 24 runs: 2 to 4 s each on 4 vCPUs, summing to 68 s.", "Its runs, timed or not, include those on the perfect crystal, and the semilocal search for the defect's structures."]}}